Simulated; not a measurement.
{"formula": "Cr2AgAu9", "space_group": "P4/mmm", "property": "magnetocrystalline anisotropy and orbital moments", "method": {"name": "r²SCAN with spin–orbit coupling, in the projected form, by second variation, summed by tetrahedra", "program": "dft", "known_error": "On 20 ferromagnetic metals in our tests, given their measured structures and orders, it had the measured easy direction for 16 and the anisotropy constant within a factor of two for 10, but another order can reverse its sign. r²SCAN has no unique form for spins that can tilt. On 60 random magnets with small cells, in the DFT code but with smearing, older PAW data and coarser k-meshes, the spin–orbit part in its multicollinear form, which we trust less, differed from the projected form's by a median of 21%, and had the other sign for 6. In the projected form, second variation came within 10% of self-consistent runs for 56 of the 58 of those that had both."}, "notes": ["The anisotropy field is 2K/M, the magnetic hardness is √(K/μ₀M²), and the bound on the energy product is for a coercivity as large as that field.", "With so heavy an element, second variation can be a third off a self-consistent result.", "The anisotropy is for 0 K, and includes the dipolar energy. We haven't tested the orbital moments against measurements.", "An element's sites are numbered as they come in the structure.", "The remaining notes are on the crystal's structure and ground state.", "r²SCAN puts the magnetic metals Cr, Fe and Co too low in energy beside many of their compounds, so one that has been made can seem unstable, most of all where that element is among its competing phases.", "r²SCAN can give a metal moments that are too large, or that the real one lacks, and can choose the wrong order."], "values": {"anisotropy_constant_MJ_per_m3": 0.22, "anisotropy_energy_meV_per_magnetic_atom": 0.14, "easy_axis": "c", "direction_is_clear_of_the_k_point_error": true, "anisotropy_field_T": 1.0, "magnetic_hardness_parameter": 1.01, "bound_on_the_energy_product_kJ_per_m3": 53, "spin_magnetisation_T": 0.52, "orbital_moments_μB": {"spins along c": {"Cr": -0.03, "Ag": 0.002, "Au1": 0.007, "Au2": 0.025, "Au3": 0.012, "Au4": 0.015}, "spins along a": {"Cr": -0.03, "Ag": 0.003, "Au1": 0.015, "Au2": 0.019, "Au3": 0.022, "Au4": 0.012}}}, "structure": {"cell": {"a": 4.1, "c": 12.266}, "sites": [["Cr", "2g", 0, 0, 0.3336], ["Ag", "1a", 0, 0, 0], ["Au", "1c", 0.5, 0.5, 0], ["Au", "2e", 0, 0.5, 0.5], ["Au", "2h", 0.5, 0.5, 0.3345], ["Au", "4i", 0, 0.5, 0.1699]], "relaxed_in": "r²SCAN", "starting_structure": "a calculated one from the Alexandria database"}, "ground_state": {"method": "r²SCAN", "program": "dft", "energy_above_hull_meV_per_atom": 18, "magnetic_order": "ferromagnetic"}, "notes_on_the_results": {"notes": ["Spin–orbit coupling is added to the collinear state by second variation. In r²SCAN the spin moments within atomic spheres are Cr 3.89, Au1 0.05, Au2 0.11, Au3 0.10, Au4 0.07 μB.", "The easy axis is c. Spins at right angles to it, along a, cost 0.139 meV per magnetic atom more, so K = 0.215 MJ/m³, to within about 0.042 from the k-points and how they are summed.", "In meV per magnetic atom, the energy along a less that along c is made of +0.179 from spin–orbit coupling in second variation with smearing, −0.007 from removing the smearing and −0.033 from the dipolar fields between the atoms (without a sample's shape). Half the change in each element's spin–orbit energy is Cr −0.040, Ag +0.031, Au +0.145. That splits what two elements cause together equally between them, and would add up to the first part if second order were exact.", "Orbital moments are means over a site's atoms, projected on orthogonalised (Löwdin) atomic orbitals, in second variation, and positive where parallel to the atom's spin.", "The dipolar part is summed over the spin density of the run without spin–orbit coupling. It leaves out each atom's field on itself, taking an atom to be all the points that lie nearest to it.", "In its projected form, r²SCAN sees the spin density only along the direction that is being tested, so a tilt of the spins away from that direction has no exchange field.", "The finest k-mesh has 6,561 points. The directions' energies are summed on it by tetrahedra, which have no smearing but converge more slowly with the k-mesh. The density, the spin and orbital moments and the elements' shares have a Gaussian smearing of 0.1 eV. The PAW data and the cutoff, of 528 eV, are the defaults of the DFT code."]}, "run_times": {"this_property": ["r²SCAN single point (12 atoms, 243 k-points, spin-polarised): 20 s on 8 vCPUs (Intel Xeon).", "NumPy and SciPy, dipolar sum over the spin density: 7 s on 8 vCPUs (Intel Xeon).", "r²SCAN single point with force-theorem magnetic anisotropy, continued from the converged state, 2 runs (12 atoms, 243 k-points, spin-polarised): 3.8 min (1,944-point k-mesh for the non-self-consistent bands) and 7.4 min (6,561-point k-mesh for the non-self-consistent bands) on 8 vCPUs (Intel Xeon).", "Together these used 93 vCPU-minutes."]}}